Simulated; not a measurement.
{"material": "amorphous SiO₂/largely crystalline HfO₂ with an oxide layer of 50% Ba and 50% Mg, at 10.9×10¹⁴ cations/cm²", "family": "thinner and thicker dipole layers between amorphous silica and largely crystalline hafnia", "design": {"dopant": "Ba", "codopant": "Mg", "share": 50, "cations": 12}, "added_cations_1e14_per_cm2": {"Ba": 5.44, "Mg": 5.44}, "method": "Learned potentials made this structure. NEP89 quenched the two films, and PET-MAD relaxed them, and then, with every mass set to 25 u, melted the middle of the stack at 5000 K, held it at 3200 K for 4.5 ps, cooled it to 1400 K in 9 ps and then to 100 K, and relaxed it. r²SCAN at 500 eV (PAW, Γ point, dipole correction) then relaxed it for up to 12 steps, towards 0.12 eV/Å. Atoms tagged 0 stayed where the potentials put them, and those tagged 2 moved as one body. The undoped stacks' and crystalline oxides' values were calculated beforehand in the DFT code, with the same PAW files. A threshold shift is the vacuum step of a blank, which is the same stack with a layer of HfO₂, less this stack's. The blank's layer has as many cations as this one. What HSE06 adds to the blank is taken from a blank with eight. No cell was tested for whether bonds still join the silica to the hafnia.", "check_against_measurements": "At this dose the method failed its check. With La, Al and Y, mean shifts from the blank were 0.37 V off, where predicting no shift gives 0.29, though the three came out in the measured order. From the stack with no layer, which wasn't the check's zero, they were 0.20 V off. The measured values were interpolated or scaled from other doses, and the other elements and quantities are unchecked at this one. No measured shift was compared for Ba. Measured with Mg alone, in other stacks: −0.2 V (Ritzenthaler et al., ICICDT 2015) and −0.5 V (Sato et al., VLSI Symposium 2008), both at unknown doses.", "limits": "There is no silicon channel, gate metal or fixed charge, and the layer was put at the interface by hand. The potentials have no explicit long-range electrostatics. PET-MAD's energies favour large dipoles more than r²SCAN's do, so it probably exaggerates differences between layers. The slab's free faces can set its gap. The melt's height is fixed by an assumed volume for each oxide, which the added thickness mostly repeats.", "note": "This is one small glass. Its step scatters from glass to glass by 0.6 to 1.2 V, depending on the layer, so only the mean of many is a prediction. A state's shares are as the DFT code divides it among the atoms, and another division would give other shares.", "zero_of_the_shifts": "The blank only adds HfO₂ to HfO₂, which should shift nothing, yet its vacuum step lies 0.41 ± 0.05 V from that of the stack with no layer, for an unknown cause. So the zero of these shifts is unsure by about that much, and those from the blank were mostly more negative than the measured ones.", "threshold_shift_of_all_cells_V": {"mean": -1.386, "standard_error": 0.094, "cells": 127, "mean_from_the_stack_with_no_layer": -0.976}, "r2SCAN": {"vacuum_step_hafnia_less_silica_eV": -0.241, "slab_gap_eV": 3.746, "highest_filled_state_shares": {"Si": 0.01, "O": 0.96, "Hf": 0.02, "Mg": 0.0, "Ba": 0.01}, "lowest_empty_state_shares": {"Si": 0.2, "O": 0.65, "Hf": 0.0, "Mg": 0.1, "Ba": 0.05}, "threshold_shift_V": -1.752, "largest_force_left_eV_per_angstrom": 0.071, "dopants": {"Ba": {"effective_coordination_number": 5.63, "oxygen_bond_angstrom": 2.716, "share_of_its_oxygens_on_Si": 0.61, "share_of_its_oxygens_on_Hf": 0.5}, "Mg": {"effective_coordination_number": 3.94, "oxygen_bond_angstrom": 1.987, "share_of_its_oxygens_on_Si": 0.76, "share_of_its_oxygens_on_Hf": 0.24}}, "Si_O_Si_bridges": 38, "oxygens_on_one_Si": 20, "O_O_bonds": 0}, "structure_from_the_learned_potentials": {"cell_angstrom": [10.5, 10.5, 30.0], "elements": "Si Si Si O O Si O Si O O O O O Si O Si O Si O O O Si O O Si O O O O O Si Si Si O Si Si O Si O O O O Si O Si O O O O O Si Si O O O Si Si O O O Si O O Si O O O O O O O O O O Hf O Hf Hf Hf O O Hf O O O O O O Hf Hf O Hf Hf O O Hf Hf O O Hf Hf Hf O O O Hf O Hf O Hf Hf O O O O O Hf O O Hf O O O O O O O O O O Hf O O O O O Hf O O Hf O O O Hf Mg O O Mg O O Mg O Mg Ba Mg Ba Ba Ba O O O O O Ba Ba Mg O O", "tags": "011111111000010101011101111100100011001111100111110000000001000010010111211122221121122112212122121221212111221211121122111121211211222121222221111111111111111111111111", "positions_angstrom": [[6.223, 4.49, 6.47], [7.536, 3.327, 9.121], [4.848, 4.798, 14.356], [5.908, 8.593, 14.623], [2.087, 10.433, 10.675], [1.867, 4.067, 10.722], [1.018, 4.716, 9.473], [3.507, 6.751, 10.853], [1.791, 9.182, 13.869], [4.187, 0.811, 5.819], [7.568, 8.087, 5.921], [6.368, 3.982, 7.998], [7.666, 4.291, 5.722], [5.781, 10.22, 14.575], [9.73, 7.758, 7.402], [1.721, 7.95, 12.89], [4.166, 2.169, 8.013], [0.606, 1.772, 16.357], [9.373, 4.705, 7.656], [6.134, 4.154, 15.082], [2.462, 2.64, 10.223], [2.944, 1.303, 11.041], [4.89, 8.663, 6.274], [4.295, 0.222, 14.953], [7.056, 9.903, 11.8], [9.15, 3.635, 9.72], [7.517, 6.657, 10.536], [7.522, 0.522, 10.681], [3.679, 10.112, 8.113], [10.27, 10.38, 7.13], [7.584, 0.393, 9.055], [9.988, 9.17, 8.143], [6.169, 7.696, 6.73], [6.127, 0.39, 8.295], [6.35, 7.582, 9.933], [10.199, 5.904, 14.099], [9.416, 6.224, 5.372], [9.2, 7.764, 5.867], [0.992, 3.828, 12.018], [3.004, 5.238, 10.913], [5.368, 5.487, 12.906], [3.286, 7.483, 12.349], [1.727, 8.96, 10.178], [8.571, 9.499, 8.821], [10.389, 3.931, 8.669], [6.122, 8.89, 10.864], [8.038, 1.859, 8.524], [6.805, 3.523, 10.529], [0.883, 8.232, 11.447], [0.822, 5.673, 17.145], [9.216, 4.729, 6.026], [3.746, 9.859, 6.493], [6.428, 7.874, 8.353], [5.076, 3.48, 5.864], [2.205, 9.547, 5.952], [0.645, 10.102, 5.796], [0.906, 2.618, 6.127], [0.977, 9.071, 8.764], [0.717, 1.18, 5.324], [4.371, 6.218, 15.099], [3.995, 2.358, 6.393], [5.842, 6.102, 6.432], [2.51, 2.918, 6.001], [4.596, 0.791, 8.776], [4.402, 0.936, 10.356], [0.59, 2.769, 7.747], [10.373, 3.712, 5.45], [2.879, 7.855, 9.864], [10.183, 8.895, 5.101], [8.335, 9.114, 12.368], [2.862, 1.563, 12.579], [6.184, 0.098, 12.962], [9.787, 4.624, 23.076], [4.455, 8.43, 21.076], [7.878, 9.645, 19.052], [8.272, 8.437, 17.515], [1.038, 0.489, 23.37], [6.287, 8.397, 24.466], [2.783, 3.151, 24.469], [6.287, 9.871, 23.077], [1.118, 6.663, 13.63], [0.947, 4.467, 18.757], [6.286, 1.899, 22.884], [1.011, 3.002, 17.366], [1.061, 6.062, 21.292], [4.535, 1.854, 24.842], [1.037, 1.859, 24.842], [2.948, 8.644, 18.943], [2.877, 1.864, 20.738], [9.786, 3.153, 24.469], [2.788, 9.874, 23.083], [9.926, 7.346, 20.888], [6.284, 3.15, 24.468], [2.735, 5.948, 19.142], [1.037, 7.107, 24.842], [9.79, 8.402, 24.471], [4.333, 4.642, 19.544], [2.787, 1.901, 22.883], [0.952, 8.575, 20.565], [4.536, 0.487, 23.368], [4.534, 5.736, 23.362], [6.334, 1.785, 20.716], [6.29, 7.148, 22.88], [4.458, 5.977, 21.226], [8.033, 1.854, 24.84], [1.112, 9.945, 18.838], [4.56, 0.589, 21.221], [4.514, 9.755, 19.603], [8.038, 7.104, 24.835], [1.036, 5.74, 23.366], [6.202, 7.22, 20.744], [1.033, 4.301, 24.895], [8.003, 0.776, 21.227], [9.907, 3.541, 19.749], [5.991, 8.426, 19.042], [4.535, 4.295, 24.89], [8.232, 4.774, 19.536], [2.462, 3.486, 19.673], [9.793, 1.903, 22.885], [2.787, 8.4, 24.469], [1.533, 1.853, 14.994], [4.703, 3.064, 20.74], [1.113, 0.932, 21.068], [6.225, 0.479, 19.088], [8.035, 4.297, 24.891], [8.08, 5.928, 21.249], [9.789, 9.874, 23.082], [8.119, 8.385, 20.568], [9.913, 6.163, 19.29], [6.286, 4.621, 23.077], [2.681, 7.292, 20.674], [3.558, 3.847, 14.341], [4.538, 7.102, 24.835], [2.785, 7.151, 22.882], [9.797, 7.153, 22.883], [6.25, 5.713, 19.432], [8.035, 5.736, 23.364], [7.249, 3.062, 19.544], [2.784, 4.623, 23.08], [8.036, 0.486, 23.369], [4.539, 9.544, 24.894], [8.035, 9.546, 24.894], [1.039, 9.549, 24.899], [9.712, 6.851, 17.298], [4.934, 7.32, 13.602], [9.589, 6.901, 15.264], [0.457, 8.406, 17.71], [1.745, 3.453, 13.816], [1.201, 0.416, 17.074], [3.03, 0.674, 19.108], [6.174, 5.162, 11.219], [9.192, 5.944, 12.824], [8.908, 7.415, 11.696], [8.978, 3.364, 12.474], [9.767, 1.644, 20.693], [7.418, 2.716, 16.694], [2.579, 7.343, 16.6], [9.1, 9.687, 15.132], [9.665, 0.098, 19.146], [5.047, 6.606, 10.329], [9.567, 1.608, 15.96], [6.884, 0.428, 15.515], [0.012, 4.385, 14.461], [6.227, 6.575, 16.846], [3.729, 2.301, 16.564], [2.6, 0.434, 14.076], [8.312, 5.253, 17.577], [4.781, 4.221, 17.738]]}, "structure_after_r2SCAN": {"cell_angstrom": [10.5, 10.5, 30.0], "elements": "Si Si Si O O Si O Si O O O O O Si O Si O Si O O O Si O O Si O O O O O Si Si Si O Si Si O Si O O O O Si O Si O O O O O Si Si O O O Si Si O O O Si O O Si O O O O O O O O O O Hf O Hf Hf Hf O O Hf O O O O O O Hf Hf O Hf Hf O O Hf Hf O O Hf Hf Hf O O O Hf O Hf O Hf Hf O O O O O Hf O O Hf O O O O O O O O O O Hf O O O O O Hf O O Hf O O O Hf Mg O O Mg O O Mg O Mg Ba Mg Ba Ba Ba O O O O O Ba Ba Mg O O", "tags": "011111111000010101011101111100100011001111100111110000000001000010010111211122221121122112212122121221212111221211121122111121211211222121222221111111111111111111111111", "positions_angstrom": [[6.223, 4.49, 6.47], [7.554, 3.279, 9.088], [5.135, 4.582, 14.263], [6.203, 8.421, 14.487], [2.114, 10.367, 10.671], [1.895, 4.027, 10.706], [1.019, 4.7, 9.481], [3.564, 6.704, 10.788], [1.829, 9.026, 13.831], [4.187, 0.811, 5.819], [7.568, 8.087, 5.921], [6.368, 3.982, 7.998], [7.666, 4.291, 5.722], [5.955, 10.039, 14.508], [9.73, 7.758, 7.402], [1.836, 7.806, 12.843], [4.166, 2.169, 8.013], [0.932, 1.481, 16.426], [9.373, 4.705, 7.656], [6.522, 3.928, 14.78], [2.459, 2.582, 10.2], [2.946, 1.253, 11.029], [4.89, 8.663, 6.274], [4.416, -0.11, 14.844], [7.171, 9.834, 11.749], [9.149, 3.608, 9.704], [7.568, 6.568, 10.483], [7.558, 0.5, 10.653], [3.679, 10.112, 8.113], [10.27, 10.38, 7.13], [7.594, 0.388, 9.034], [9.988, 9.17, 8.143], [6.169, 7.696, 6.73], [6.127, 0.39, 8.295], [6.409, 7.526, 9.919], [10.417, 5.746, 14.046], [9.416, 6.224, 5.372], [9.2, 7.764, 5.867], [1.067, 3.774, 12.022], [3.053, 5.192, 10.839], [5.47, 5.344, 12.794], [3.417, 7.424, 12.294], [1.761, 8.898, 10.157], [8.571, 9.499, 8.821], [10.389, 3.931, 8.669], [6.196, 8.821, 10.86], [8.064, 1.833, 8.457], [6.801, 3.392, 10.483], [0.974, 8.109, 11.418], [1.336, 5.459, 17.072], [9.216, 4.729, 6.026], [3.746, 9.859, 6.493], [6.428, 7.874, 8.353], [5.076, 3.48, 5.864], [2.205, 9.547, 5.952], [0.645, 10.102, 5.796], [0.906, 2.618, 6.127], [0.977, 9.071, 8.764], [0.717, 1.18, 5.324], [4.774, 5.989, 15.097], [3.995, 2.358, 6.393], [5.842, 6.102, 6.432], [2.51, 2.918, 6.001], [4.596, 0.791, 8.776], [4.412, 0.914, 10.357], [0.59, 2.769, 7.747], [10.373, 3.712, 5.45], [2.92, 7.807, 9.803], [10.183, 8.895, 5.101], [8.474, 9.039, 12.239], [2.845, 1.494, 12.573], [6.346, 0.026, 12.937], [10.355, 4.314, 22.975], [5.037, 8.141, 21.001], [8.44, 9.408, 18.998], [8.782, 8.24, 17.416], [1.606, 0.179, 23.268], [6.855, 8.088, 24.365], [3.351, 2.841, 24.368], [6.855, 9.561, 22.976], [1.34, 6.439, 13.508], [1.463, 4.248, 18.718], [6.854, 1.589, 22.783], [1.365, 2.756, 17.367], [1.637, 5.74, 21.161], [5.103, 1.544, 24.74], [1.604, 1.549, 24.74], [3.49, 8.395, 18.909], [3.458, 1.609, 20.632], [10.354, 2.843, 24.368], [3.356, 9.564, 22.982], [10.508, 7.074, 20.802], [6.851, 2.84, 24.367], [3.348, 5.697, 19.01], [1.605, 6.797, 24.741], [10.358, 8.092, 24.369], [4.903, 4.35, 19.42], [3.355, 1.592, 22.782], [1.541, 8.29, 20.574], [5.104, 0.178, 23.267], [5.102, 5.426, 23.261], [6.891, 1.503, 20.627], [6.858, 6.838, 22.778], [5.022, 5.669, 21.125], [8.6, 1.545, 24.739], [1.662, 9.73, 18.887], [5.122, 0.306, 21.133], [5.087, 9.474, 19.527], [8.605, 6.795, 24.734], [1.604, 5.431, 23.265], [6.773, 6.929, 20.647], [1.6, 3.992, 24.794], [8.552, 0.471, 21.13], [10.453, 3.306, 19.74], [6.554, 8.151, 18.962], [5.103, 3.986, 24.789], [8.77, 4.501, 19.445], [3.012, 3.223, 19.554], [10.36, 1.594, 22.784], [3.355, 8.09, 24.367], [1.739, 1.653, 15.003], [5.258, 2.784, 20.637], [1.688, 0.625, 20.898], [6.785, 0.212, 19.01], [8.603, 3.987, 24.79], [8.616, 5.628, 21.156], [10.357, 9.564, 22.981], [8.7, 8.081, 20.458], [10.443, 5.878, 19.213], [6.854, 4.311, 22.975], [3.268, 6.998, 20.59], [3.822, 3.655, 14.31], [5.106, 6.793, 24.734], [3.353, 6.841, 22.781], [10.365, 6.843, 22.782], [6.785, 5.442, 19.31], [8.603, 5.426, 23.263], [7.811, 2.783, 19.469], [3.351, 4.314, 22.979], [8.604, 0.176, 23.268], [5.107, 9.234, 24.792], [8.603, 9.236, 24.793], [1.607, 9.24, 24.798], [10.224, 6.632, 17.258], [5.131, 7.139, 13.564], [9.925, 6.758, 15.241], [0.956, 8.142, 17.815], [1.954, 3.241, 13.785], [1.703, 0.194, 17.104], [3.636, 0.434, 19.008], [6.161, 5.047, 11.077], [9.345, 5.873, 12.823], [8.986, 7.293, 11.65], [8.951, 3.325, 12.527], [10.318, 1.392, 20.612], [7.73, 2.543, 16.62], [3.049, 7.201, 16.596], [9.243, 9.462, 15.051], [10.216, -0.16, 19.132], [5.094, 6.554, 10.254], [9.877, 1.213, 16.151], [6.989, 0.284, 15.489], [0.14, 4.215, 14.424], [6.75, 6.342, 16.739], [4.039, 1.988, 16.526], [2.714, 0.242, 14.03], [8.819, 5.024, 17.497], [5.385, 3.817, 17.636]]}, "run_times": ["melt and quench of 2 cells with the learned potential PET-MAD, 64 runs (168 atoms): 2,081 to 5,093 s each on 4 vCPUs (AMD EPYC, Intel Xeon).", "r²SCAN relaxation, 127 runs (168 atoms): 87 to 958 s each on 16 vCPUs (AMD EPYC, Intel Xeon).", "HSE06 single point, 4 runs (168 atoms): 447 to 773 s each on 16 vCPUs (AMD EPYC, Intel Xeon)."]}